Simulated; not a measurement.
{"formula": "NaCdPO4", "space_group": "Pnma", "property": "band gap under pressure", "method": {"name": "r²SCAN, from cells of slightly less and more volume with the shape and atoms relaxed, at 0 K", "program": "dft", "known_error": "In our tests of r²SCAN on nine mostly stiff crystals without moments, the gap's dE/d ln V was on average 1.0 eV from the measured one and its dE/dP 7 meV per GPa, though a soft crystal's error per GPa can be many times that."}, "notes": ["The remaining notes are on the crystal's structure and ground state.", "The gap in r²SCAN is typically 20 to 30% too narrow, by our tests."], "structure": {"cell": {"a": 10.859, "b": 6.512, "c": 5.042}, "sites": [["Na", "4a", 0, 0, 0], ["Cd", "4c", 0.2149, 0.25, 0.4824], ["P", "4c", 0.3975, 0.25, 0.9302], ["O", "4c", 0.0306, 0.25, 0.677], ["O", "4c", 0.3946, 0.25, 0.2339], ["O", "8d", 0.1698, 0.5615, 0.3064]], "relaxed_in": "r²SCAN", "starting_structure": "a measured one from the Crystallography Open Database"}, "values": {"gap_slope_with_pressure_meV_per_GPa": 59.3, "gap_slope_with_log_volume_eV": -5.19, "least_direct_gap_slope_with_log_volume_eV": -5.19, "hydrostatic_bulk_modulus_GPa": 87.4}, "ground_state": {"method": "r²SCAN", "program": "dft", "energy_above_hull_meV_per_atom": 0, "band_gap_eV": 3.75, "magnetic_order": "none"}, "notes_on_the_results": {"notes": ["With 2% less and more volume (steps of 0.02 in ln V), and the shape and atoms relaxed, the pressure changes by +1.83 and −1.67 GPa, which is a bulk modulus of 87.4 GPa. Each 1% of volume changes a by 0.40%, b by 0.27% and c by 0.33%.", "The r²SCAN gap changes by +103 meV when squeezed and by −105 meV when stretched, so dE/d ln V is −5.19 eV and dE/dP is 59.3 meV per GPa.", "The gap stays direct, so the least direct gap has nearly the same slope.", "The remaining notes are on the crystal's structure and ground state.", "The crystal's relaxation began in space group Pna2_1 with 28 atoms in the primitive cell, and ended within 0.03 Å of the higher symmetry of space group Pnma."]}, "run_times": {"this_property": ["r²SCAN relaxation in a fixed cell, 8 runs (28 atoms, 108 k-points): from 23 s (1 step) to 85 s (5 steps) on 16 vCPUs, summing to 4.9 min.", "r²SCAN single point with band energies, 3 runs (28 atoms, 36 k-points): from 14 s (bands at 28 k-points) to 17 s (bands at 39 k-points) on 16 vCPUs (AMD EPYC), summing to 46 s.", "Together these used 91 vCPU-minutes."]}}